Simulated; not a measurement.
{"formula": "Cu2CdSiTe2Se2", "space_group": "Fmm2", "property": "Seebeck coefficient against doping and temperature", "of": {"carriers": "electrons"}, "method": {"name": "Boltzmann equation at a constant relaxation time, on HSE06's bands with spin–orbit coupling, as our own script fitted them to its levels and r²SCAN's", "program": "The DFT code and BoltzTraP2 26.3.1", "known_error": "In our tests on 16 doped crystals with gaps under 1 eV in r²SCAN, it missed 66 measured coefficients by 20 μV/K in the median, and nine in ten by under 70."}, "notes": ["BoltzTraP2 interpolated the bands from 266 k-points that symmetry leaves distinct, and misses further points near the edges by about 1 meV.", "Each mass is that of one parabolic band with as many electrons and the same conductivity or Seebeck coefficient.", "The values without an axis are for grains of all orientations side by side.", "While one sign of carrier conducts, the coefficient depends on how the relaxation time changes with energy, and not on its length. The second set of values has scattering in proportion to the density of states, which in doped crystals missed measurements by more, nearly always falling short, and sometimes had the wrong sign.", "The highest power factor is sought among the dopings of 10¹⁷ to 10²¹ per cm³ that give the coefficient the carriers' own sign, and leave the Fermi level within 0.5 eV of the gap.", "Doping only moves the Fermi level in the static crystal's bands, which is crude at 10²¹ per cm³. Phonon drag and polarons are left out, and whether the crystal can be so doped or so heated isn't calculated.", "The remaining notes are on the crystal's structure and ground state.", "r²SCAN+rVV10 puts Cu's and Ag's filled d levels too high, so such a compound's gap is typically 0.6 to 1.1 eV too narrow, and can close."], "caution": "Some of these results are doubtful; see the notes after them.", "values": {"net_doping_per_cm3": [1e+18, 1e+19, 1e+20, 1e+21], "seebeck_coefficient_microvolt_per_K": {"300 K": [-320, -153, -48, null], "600 K": [-430, -241, -94, null], "900 K": [-492, -300, -134, null]}, "seebeck_coefficient_with_scattering_by_density_of_states_microvolt_per_K": {"300 K": [-222, -88, -20, null], "600 K": [-344, -166, -45, null], "900 K": [-411, -222, -71, null]}, "seebeck_coefficient_by_axis_microvolt_per_K": {"a": {"300 K": [-329, -160, -52, null], "600 K": [-439, -250, -101, null], "900 K": [-503, -310, -144, null]}, "b": {"300 K": [-317, -150, -44, null], "600 K": [-423, -234, -86, null], "900 K": [-483, -290, -123, null]}, "c": {"300 K": [-310, -148, -46, null], "600 K": [-422, -235, -90, null], "900 K": [-485, -293, -128, null]}}, "conductivity_over_relaxation_time_1e18_per_ohm_m_s": {"300 K": [0.15, 1.4, 11, null], "600 K": [0.13, 1.3, 11, null], "900 K": [0.12, 1.2, 10, null]}, "conductivity_over_relaxation_time_by_axis_1e18_per_ohm_m_s": {"a": {"300 K": [0.18, 1.7, 15, null], "600 K": [0.17, 1.6, 15, null], "900 K": [0.16, 1.6, 14, null]}, "b": {"300 K": [0.14, 1.2, 8.9, null], "600 K": [0.11, 1.1, 8.4, null], "900 K": [0.098, 0.95, 7.8, null]}, "c": {"300 K": [0.14, 1.2, 9.2, null], "600 K": [0.12, 1.1, 8.8, null], "900 K": [0.1, 0.98, 8.2, null]}}, "undoped_seebeck_coefficient_microvolt_per_K": {"600 K": -466, "900 K": -326}, "undoped_seebeck_coefficient_with_scattering_by_density_of_states_microvolt_per_K": {"600 K": -784, "900 K": -572}, "undoped_seebeck_coefficient_by_axis_microvolt_per_K": {"a": {"600 K": -301, "900 K": -222}, "b": {"600 K": -750, "900 K": -503}, "c": {"600 K": -493, "900 K": -355}}, "undoped_conductivity_over_relaxation_time_1e18_per_ohm_m_s": {"600 K": 9.6e-05, "900 K": 0.0068}, "undoped_conductivity_over_relaxation_time_by_axis_1e18_per_ohm_m_s": {"a": {"600 K": 0.00013, "900 K": 0.0098}, "b": {"600 K": 7e-05, "900 K": 0.0048}, "c": {"600 K": 8.2e-05, "900 K": 0.0056}}, "undoped_carriers_of_each_sign_per_cm3": {"600 K": 530000000000000.0, "900 K": 4.2e+16}, "fermi_level_above_the_conduction_band_bottom_eV": {"300 K": [-0.02, 0.06, 0.24, null], "600 K": [-0.12, 0.01, 0.22, null], "900 K": [-0.24, -0.05, 0.2, null]}, "conductivity_mass_in_electron_masses": {"300 K": [0.18, 0.2, 0.25, null], "600 K": [0.21, 0.22, 0.26, null], "900 K": [0.24, 0.24, 0.28, null]}, "seebeck_mass_in_electron_masses": {"300 K": [0.26, 0.29, 0.35, null], "600 K": [0.3, 0.32, 0.36, null], "900 K": [0.33, 0.34, 0.38, null]}, "highest_power_factor_over_relaxation_time_1e10_W_per_m_K2_s": {"300 K": 3.4, "600 K": 9.8, "900 K": 18}, "doping_at_that_power_factor_per_cm3": {"300 K": 2e+19, "600 K": 5e+19, "900 K": 1e+20}, "seebeck_coefficient_at_that_power_factor_microvolt_per_K": {"300 K": -120, "600 K": -128, "900 K": -122}, "gap_of_these_bands_eV": 1.08}, "structure": {"cell": {"a": 8.347, "b": 8.419, "c": 11.27}, "sites": [["Cu", "8b", 0.25, 0.25, 0], ["Cd", "4a", 0, 0, 0.2271], ["Si", "4a", 0, 0, 0.7296], ["Te", "8c", 0, 0.2308, 0.8715], ["Se", "8d", 0.2215, 0, 0.6047]], "relaxed_in": "r²SCAN+rVV10", "starting_structure": "a calculated one from the Open Quantum Materials Database"}, "ground_state": {"method": "r²SCAN+rVV10", "program": "dft", "energy_above_hull_meV_per_atom": 32, "magnetic_order": "none"}, "notes_on_the_results": {"notes": ["The bands are r²SCAN's, corrected by a fit to HSE06's own levels at 38 k-points. Near the edges the fit misses a point that is left out of it by about 8 meV, on average.", "The bands have a gap of 1.08 eV, against a gap of 0.52 eV in r²SCAN with spin–orbit coupling.", "Within 0.3 eV of their bottom, the conduction bands have minima at Γ (one valley) and at the zone-boundary point k = (1, 0, 0) (one valley, 0.03 eV higher). Here k is in the reciprocal axes of the conventional cell. Valleys with a barrier of under 15 meV between them count as one.", "The undoped values hang on the gap, and the coefficient above all on the assumption that electrons and holes have the same relaxation time. At 600 and 900 K they hold only for a perfect crystal, since a real one's defects can outnumber so few carriers. At 600 K the coefficient can be tens of μV/K off, since the sums count no state over 18 kT from the Fermi level. At 300 K the gap is too wide for the sums to give them.", "A null Seebeck coefficient at one doping is where the Fermi level would lie over 0.5 eV beyond the gap, which wasn't calculated."]}, "run_times": {"this_property": ["r²SCAN single point, 2 runs (8 atoms): 12 s (4×4×4 k-mesh) and 23 s (200 k-points) on 4 vCPUs (AMD EPYC).", "r²SCAN single point with band energies, 3 runs (8 atoms, 128 k-points): from 17 s (bands at 4 k-points) to 46 s (bands at 110 k-points) on 4 vCPUs (AMD EPYC), summing to 83 s.", "r²SCAN+SOC single point with band energies, 8 runs (8 atoms, 96 k-points): from 14 s (bands at 4 k-points) to 34 s (bands at 87 k-points) on 16 vCPUs (AMD EPYC), summing to 3.0 min.", "Gaussian-process model of a hybrid's correction to the bands, 3 runs: 1 to 2 s each on 4 vCPUs (Intel Xeon), summing to 4 s.", "HSE06+SOC single point with band energies, 2 runs (8 atoms, 16 k-points, light settings): 1.9 min (bands at 13 k-points) and 2.4 min (bands at 18 k-points) on 16 vCPUs (AMD EPYC).", "BoltzTraP2, band interpolation and Boltzmann transport (8 atoms, 10 bands, 266 irreducible k-points): 10 s on 4 vCPUs (Intel Xeon).", "BoltzTraP2, band interpolation and search for valleys (8 atoms, 10 bands, 266 irreducible k-points): 8 s on 4 vCPUs (Intel Xeon).", "Together these used 2.1 vCPU-hours."]}}